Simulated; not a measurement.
{"formula": "LaZn6Ga2", "space_group": "P4/mmm", "property": "orbital make-up of the electronic states", "method": {"name": "r²SCAN, with Löwdin's projections of the states", "program": "our DFT code", "known_error": "In our tests on 61 crystals, our DFT code and VASP agreed within 0.05 eV on a centre and 1 point on a share nine times in ten, but another choice of orbitals often changes a share by 10 to 60% of itself, and typically moves a centre by 0.1 eV, or by 0.3 for an early metal's d and 0.7 for a metal's p."}, "notes": ["Our DFT code projects the states on free atoms' orbitals, made orthogonal by Löwdin's method, and our own script averages over energy, so counts and shares are approximate.", "A shell's centre is the mean energy of the middle 80% of its filled states, over all its element's atoms, and its marks are the means around their 10% and 90% points. Its count includes its share of the bonds, so a formally empty shell has one too.", "In our tests against measurement (in arXiv:1505.05245 and arXiv:2007.11150), r²SCAN put the d states of Zn and Cd 1.6 to 3.2 eV too high.", "Energies are from the Fermi level, and states are counted down to −12 eV, or −17 for La 5d, Zn 3d, Ga 4s and Ga 4p. A shell may have gaps between its marks, so its centre is a mean and needn't be a level. Weight in a distant band can pull a mark far out, and the centre too.", "Densities of states are of both spins, and are converged to about 5%, except beside narrow peaks and in dips. Those at the Fermi level are averaged over about 0.1 eV, so beside a steep edge they take in its tail.", "The d shell of La is wide enough to take in part of the neighbours' states, so its weight in the filled states and at the Fermi level can be too high.", "The f shell of La is empty in the free atom, so its count is mixed in from other states, and its weight in the filled states and at the Fermi level depends much on the projection."], "caution": "Some of these results are doubtful; see the notes after them.", "structure": {"cell": {"a": 4.191, "c": 8.779}, "sites": [["La", "1a", 0, 0, 0], ["Zn", "1b", 0, 0, 0.5], ["Zn", "1d", 0.5, 0.5, 0.5], ["Zn", "4i", 0, 0.5, 0.308], ["Ga", "2h", 0.5, 0.5, 0.1456]], "relaxed_in": "r²SCAN", "starting_structure": "a calculated one from the Alexandria database"}, "values": {"filled_shells": {"La 5d": {"electrons_per_atom": 2.5, "centre_eV": -2.52, "lower_mark_eV": -7.3, "upper_mark_eV": -0.5}, "La 4f": {"electrons_per_atom": 0.2, "centre_eV": -1.52, "lower_mark_eV": -4.9, "upper_mark_eV": -0.2}, "Zn 3d": {"electrons_per_atom": 10.0, "centre_eV": -7.92, "lower_mark_eV": -8.5, "upper_mark_eV": -7.5}, "Ga 4s": {"electrons_per_atom": 1.3, "centre_eV": -6.96, "lower_mark_eV": -9.5, "upper_mark_eV": -2.3}, "Ga 4p": {"electrons_per_atom": 2.9, "centre_eV": -3.17, "lower_mark_eV": -7.5, "upper_mark_eV": -0.8}}, "states_at_the_fermi_level_per_eV_per_atom": 0.24, "mean_states_per_eV_per_atom_in_ranges_from_the_fermi_level": {"−1.5 to 0 eV": 0.31, "−0.3 to 0 eV": 0.24, "0 to 0.3 eV": 0.23, "0 to 1.5 eV": 0.34}, "shares_at_the_fermi_level_percent": {"La 5d": 22, "Ga 4p": 21, "Ga 4s": 8, "La 4f": 5, "Zn 3d": 2, "the rest": 43}, "states_at_the_fermi_level_per_eV_per_atom_of_its_element": {"La 5d": 0.47, "La 4f": 0.11, "Zn 3d": 0.007, "Ga 4s": 0.085, "Ga 4p": 0.23}}, "ground_state": {"method": "r²SCAN", "program": "our DFT code", "energy_above_hull_meV_per_atom": 63, "magnetic_order": "none"}, "notes_on_the_results": {"notes": ["Within 1.5 eV of the Fermi level the density of states, per eV and atom and averaged over about 0.1 eV, is highest (0.60) at the upper end of that range. Within 1.5 eV of the Fermi level it is lowest (0.21) at +0.30 eV.", "The rest of the states lies in shells that aren't named, such as most elements' outer s, or in no orbital, as between the atoms. At the Fermi level it is so large that the named shells are a poor description. Most metals' empty p shells aren't projected on, so their neighbours' counts and shares take in part of that weight."]}, "run_times": {"this_property": ["Our DFT code, r²SCAN single point with density of states (9 atoms, 324 k-points, 2,048-point k-mesh for the density of states): 14 s on 16 vCPUs (AMD EPYC)."]}}